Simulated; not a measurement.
{"formula": "MgTi2O4", "space_group": "P1", "property": "magnetic ground state among collinear orders", "method": {"name": "r²SCAN+U (U = 1.4 eV on Ti)", "program": "dft", "known_error": "On oxides and halides with a U in our tests, it told rightly whether a magnet has a net moment or is an antiferromagnet in 158 of 184, missed measured ordered moments by 0.3 μB on average, and gave an order to 10 of 11 that really have none. Its competing phases and elements may have used one too. Put on one zero, their energies agreed within 0.13 meV per atom in nine of ten, but about one magnetic run in fifty ended in another state."}, "notes": ["The moments are spins alone, and a site's is that within a sphere whose radius is about 0.4 of its atom's shortest bond.", "A label such as Ti3 counts that element's sites, in the structure's order.", "A U can give moments to a compound with one d electron that really has none, as it does the metal SrVO₃, and VO₂, whose ions really pair.", "With a U, an order of the d orbitals can distort a crystal far more than it really does."], "caution": "Some of these results are doubtful; see the notes after them.", "values": {"magnetic_order": "antiferromagnetic", "kind_of_order_is_decided_in_this_method": true, "net_moment_μB_per_formula_unit": 0.0, "site_moments_μB": {"Ti3": [0.68, -0.68], "Ti2": [0.66, -0.66], "Ti1": [0.66, -0.66], "Ti4": [0.65, -0.65], "O2": [0.03, -0.03]}, "list_of_orders": [{"order": "spins opposed in none of the Ti1–Ti4 pairs at 2.96 Å, none at 3.04 Å, all of the Ti2–Ti4 pairs at 3.08 Å and none of the Ti3–Ti4 pairs at 3.55 Å", "energy_meV_per_magnetic_atom": -9.5}, {"order": "the ground state's order (spins opposed in none of the Ti1–Ti4 pairs at 2.96 Å, all at 3.04 Å, all of the Ti2–Ti4 pairs at 3.08 Å and none of the Ti3–Ti4 pairs at 3.55 Å)", "energy_meV_per_magnetic_atom": -9.3}, {"order": "spins opposed in none of the Ti1–Ti4 pairs at 2.96 Å, all at 3.04 Å, none of the Ti2–Ti4 pairs at 3.08 Å and none of the Ti3–Ti4 pairs at 3.55 Å", "energy_meV_per_magnetic_atom": -9.1}, {"order": "spins opposed in all of the Ti1–Ti4 pairs at 2.96 Å, none at 3.04 Å, none of the Ti2–Ti4 pairs at 3.08 Å and none of the Ti3–Ti4 pairs at 3.55 Å", "energy_meV_per_magnetic_atom": -6.2}, {"order": "spins opposed in all of the Ti1–Ti4 pairs at 2.96 Å, all at 3.04 Å, none of the Ti2–Ti4 pairs at 3.08 Å and none of the Ti3–Ti4 pairs at 3.55 Å", "energy_meV_per_magnetic_atom": 0}]}, "structure": {"cell": {"a": 5.978, "b": 6.022, "c": 6.052, "alpha": 60.43, "beta": 60.41, "gamma": 89.93}, "sites": [["Mg", "1a", 0, 0, 0], ["Mg", "1a", 0.3772, 0.1293, 0.247], ["Ti", "1a", 0.372, 0.6332, 0.7438], ["Ti", "1a", 0.3775, 0.6328, 0.2515], ["Ti", "1a", 0.7534, 0.2597, 0.4931], ["Ti", "1a", 0.8859, 0.6341, 0.7364], ["O", "1a", 0.1169, 0.8628, 0.2843], ["O", "1a", 0.1356, 0.3965, 0.7301], ["O", "1a", 0.1462, 0.8704, 0.7291], ["O", "1a", 0.1522, 0.3976, 0.2297], ["O", "1a", 0.5986, 0.8616, 0.2626], ["O", "1a", 0.6088, 0.3853, 0.7651], ["O", "1a", 0.6186, 0.8668, 0.7636], ["O", "1a", 0.6399, 0.3967, 0.2085]], "relaxed_in": "r²SCAN+U (U = 1.4 eV on Ti)", "starting_structure": "a calculated one from the Materials Project"}, "ground_state": {"method": "r²SCAN+U", "program": "dft", "energy_above_hull_meV_per_atom": 32}, "notes_on_the_results": {"notes": ["By their coarse meshes of k-points, the list's energies can be several meV off.", "The crystal's relaxation began in space group R3m with 14 atoms in the primitive cell, and didn't keep that symmetry.", "The crystal lies 32 meV per atom above another structure of this formula, one from the Materials Project in space group P4_1.", "Spins are parallel out to 2.96 Å, and opposed in all of the Ti1–Ti4 pairs at 3.05 Å and in none of the Ti1–Ti2 pairs at 3.09 Å. The spins form (1 −2 0) layers 1.1 to 1.4 Å apart, two up and two down.", "This is the lowest state found from 36 collinear starts. The list's distances and energies, per Ti, are from rougher runs with fewer k-points, on the structure relaxed from parallel spins. With the two compared states relaxed and with the full k-points, this state lies 10.9 meV per Ti below the state that parallel spins led to. The order that is lowest in the list has no final run to set against this one, so the pattern of the opposed spins is in doubt. Some spins of a parallel start turned over by themselves, so there is no relaxed parallel state to compare with. The list leaves out further states, from −8.8 up.", "The electrons with a U may settle in several states, and this is the lowest that a search found in this cell. The orbitals with a U have less symmetry than the starting structure, and the atoms were free to follow. A run that starts from free atoms' orbitals, with high parallel spins, ends instead in a metal. That lies 12 meV per atom above the lowest state that a search of the orbitals finds, with both on a starting guess that a learned potential had relaxed and DFT hadn't."]}}